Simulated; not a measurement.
{"formula": "Ca2AuZnSn2", "space_group": "P-6m2", "property": "optical response and colour of a metal", "method": {"name": "r²SCAN", "program": "dft", "known_error": "In our tests on 21 metals, its reflectance near 633 nm missed the measured one by 4 percentage points in the median, but by 19 to 28 in copper, TiN and AuAl₂, and in an earlier test by 38 in VN."}, "notes": ["The spectrum is that of independent particles, without local fields or spin–orbit coupling. The free electrons' damping isn't calculated, but taken as 0.1 eV. The transitions between bands are smeared by 0.1 eV, and their lifetimes, which would smooth peaks and dips, are left out.", "A reflectance is a flat surface's at normal incidence, and the colour is that of its mirror reflection in daylight. They and ε are means over polarisations. The film is free-standing and has that mean ε, and the sunlight is AM1.5G. The sphere is far smaller than the wavelength, and a value for a range is a mean over photon energy. The dip is the lowest clear local minimum from 390 to 750 nm, and its place is only rough.", "The lowest plasmon is taken as the first energy at which ε₁ rises through zero with an ε₂ under 2, or under 5 if that zero is sharp. The strongest peak of energy loss can lie far higher. Over 8 eV ε₁ often grazes zero, so the plasmon can be many eV wide, and another zero could have counted. Its energy hasn't been tested against measurement."], "structure": {"cell": {"a": 4.639, "c": 8.021}, "sites": [["Ca", "2g", 0, 0, 0.2426], ["Au", "1c", "1/3", "2/3", 0], ["Zn", "1f", "2/3", "1/3", 0.5], ["Sn", "1d", "1/3", "2/3", 0.5], ["Sn", "1e", "2/3", "1/3", 0]], "relaxed_in": "r²SCAN", "starting_structure": "a calculated one from the Open Quantum Materials Database"}, "values": {"unscreened_plasma_energy_of_free_electrons_eV": 3.85, "least_unscreened_plasma_energy_over_polarisations_eV": 3.69, "polarisation_of_plasmon_and_onset": "along c", "lowest_plasmon_eV": 12.14, "interband_onset_eV": null, "reflectance_percent": {"450 nm": 49, "550 nm": 65, "633 nm": 56, "650 nm": 54}, "permittivity_at_633_nm": {"ε1": 9.1, "ε2": 14}, "dip_in_reflectance": {"wavelength_nm": 690, "reflectance_percent": 52}, "interband_ε2": {"0.5 eV": 5.0, "0.75 eV": 8.0, "1 eV": 38, "1.25 eV": 29, "1.5 eV": 19, "2 eV": 17, "3 eV": 8.6, "5 eV": 5.7}, "colour_CIELAB": {"L*": 83, "a*": -7, "b*": 11, "C*": 13}, "sunlight_absorbed_by_an_opaque_piece_percent": 44, "daylight_through_a_10_nm_film_percent": 20, "width_of_hyperbolic_range_eV": 0.11, "absorption_of_a_small_sphere_in_water_um2_per_um3": {"400 to 700 nm": 23, "700 to 1350 nm": 5.0}, "mean_interband_ε2_from_800_to_2500_nm": 21}, "ground_state": {"method": "r²SCAN", "program": "dft", "energy_above_hull_meV_per_atom": 60, "magnetic_order": "none"}, "notes_on_the_results": {"notes": ["The free electrons' plasma energy is 3.85 eV (3.7 across c and 4.1 along c). The plasmon is given for light polarised along c, where the crystal conducts best. That polarisation's ε₁ first rises through zero at 0.68 eV, but with an ε₂ of 9.8 that is too damped to count as a plasmon. The lowest zero that is sharp, or has little loss, is the plasmon at 12.14 eV.", "Up to 8 eV, the mean ε₂ of the transitions between bands has local peaks of 38 at 1.1 eV and 29 at 2.2 eV. For light polarised along c, the ε₂ of the transitions between bands is already over 1 at 0.3 eV, the lowest energy that is looked at, so no onset is given. A clear window, in which it stays under 1 just above the plasmon, is looked for only where the plasmon lies under 5 eV.", "At 633 nm, by axis, ε is 19 + 17i across c and −11 + 8.1i along c. Depending on the polarisation, it reflects 48% across c and 72% along c, a contrast of 24 points.", "The absorption of a small sphere of it in water has no strong, clear peak between 0.5 and 5 eV, but rises to 72 μm² per μm³ by 5 eV. The sphere's plasmon needs ε₁ near −3.5 and a small ε₂.", "From 1.89 eV to 2.00 eV the crystal is hyperbolic: ε₁ is negative for one polarisation and positive for another, and in both larger in size than ε₂. The loss matters least at 1.96 eV, where ε is 19 + 18i across c and −11 + 8.1i along c. Its lower end is set by the positive ε₁, and just beyond it ε is 14 + 14i across c. Its upper end is set by the positive ε₁, and just beyond it ε is 22 + 23i across c."]}, "run_times": {"this_property": ["r²SCAN single point with independent-particle optics (6 atoms, 600 k-points, 92 bands, k·p interpolation between the k-points): 65 s on 4 vCPUs (AMD EPYC)."]}}